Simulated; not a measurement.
{"formula": "BaPtCuIn5", "space_group": "Imm2", "property": "Bader charges", "method": {"name": "r²SCAN, with Bader's analysis of the density", "program": "our DFT code", "known_error": "In our tests on over 100 crystals, our DFT code's and VASP's mean charges of an element differed by 0.01 e in the median, and by about 0.3 e at most, in perchlorates, where our DFT code's match a calculation with all the electrons."}, "notes": ["Sites are numbered by element in the order of the structure's list, and are given only where an element's atoms differ by 0.05 e or more.", "A Bader charge is not an oxidation state: in a salt it's usually smaller, and in an alloy it also counts how the atoms share the space.", "Our own script averages the atoms' charges, and gives any maximum of the density on a bond between two like atoms of a non-metal or metalloid to those atoms.", "Electrons between the atoms, as in an electride, count as an atom's unless the density has a maximum there.", "The values leave out spin–orbit coupling."], "values": {"mean_charges_e": {"Ba": 1.27, "Pt": -1.36, "Cu": -0.52, "In": 0.12}, "charges_of_unlike_sites_e": {"In1": 0.14, "In2": 0.08, "In3": 0.16}, "mean_basin_volumes_Å3": {"Ba": 28.2, "Pt": 26.6, "Cu": 18.6, "In": 23.9}}, "structure": {"cell": {"a": 4.478, "b": 7.902, "c": 10.885}, "sites": [["Ba", "2a", 0, 0, 0], ["Pt", "2b", 0, 0.5, 0.2345], ["Cu", "2b", 0, 0.5, 0.7567], ["In", "2b", 0, 0.5, 0.9923], ["In", "4d", 0, 0.1937, 0.347], ["In", "4d", 0, 0.195, 0.6574]], "relaxed_in": "r²SCAN", "starting_structure": "a calculated one from the Open Quantum Materials Database"}, "ground_state": {"method": "r²SCAN", "program": "our DFT code", "energy_above_hull_meV_per_atom": 29, "magnetic_order": "none"}, "run_times": {"this_property": ["Our DFT code, r²SCAN single point with Bader charges (8 atoms, 540 k-points): 61 s on 4 vCPUs (AMD EPYC)."]}}